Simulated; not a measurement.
{"formula": "HfCo2", "space_group": "Fd-3m", "property": "relaxed structure and ground state", "method": {"name": "r²SCAN+rVV10", "program": "dft", "spin_orbit_shift_from": {"band gap": "r²SCAN+rVV10+SOC", "formation energy": "r²SCAN+rVV10+SOC"}, "in_general": "The crystal is relaxed with density functional theory in a plane-wave PAW code, using r²SCAN+rVV10, with spin. That is r²SCAN, a meta-GGA functional, with the nonlocal rVV10 term for dispersion forces. DFT starts from a learned potential's guess (PET-MAD or PET-OMat) where that lies near the starting structure, and from the starting structure too where the guess goes far. A few collinear magnetic orders are tried wherever a moment survives, and the relaxation keeps the starting symmetry unless such an order lowers it. All this is at 0 K, for perfectly ordered crystals, without zero-point energy, spin–orbit coupling or a Hubbard U.", "caveats": ["In our tests, without rVV10, r²SCAN made most magnetic metals' net moments too large, a few by over half. A weak moment can be several times too large, and even a large one may not be real.", "r²SCAN puts the magnetic metals Cr, Fe and Co too low in energy beside many of their compounds, so one that has been made can seem unstable, most of all where that element is among its competing phases. In our tests, the formation energies of CoSb, Co₂P, Zr₂Co, HfCo₂, FeGe, FeSi and Cr₃Si lay about 0.1 to 0.2 eV per atom above measured ones, but those of Pt's alloys with Cr or Fe (CrPt₃, FePt, FePt₃ and Fe₃Pt) lay about as far below.", "In tests, the formation energies of hafnium's oxides and nitrides differed by up to 0.07 eV per atom between programs that used the same functional."]}, "notes": ["r²SCAN puts the magnetic metals Cr, Fe and Co too low in energy beside many of their compounds, so one that has been made can seem unstable, most of all where that element is among its competing phases. In our tests, the formation energies of CoSb, Co₂P, Zr₂Co, HfCo₂, FeGe, FeSi and Cr₃Si lay about 0.1 to 0.2 eV per atom above measured ones, but those of Pt's alloys with Cr or Fe (CrPt₃, FePt, FePt₃ and Fe₃Pt) lay about as far below.", "In our tests, without rVV10, r²SCAN made most magnetic metals' net moments too large, a few by over half. A weak moment can be several times too large, and even a large one may not be real."], "values": {"volume_Å3_per_atom": 13.49, "density_g_per_cm3": 12.16, "formation_energy_eV_per_atom": -0.285, "cohesive_energy_eV_per_atom": 5.84, "band_gap_eV": 0.0, "formation_energy_with_spin_orbit_eV_per_atom": -0.291, "band_gap_with_spin_orbit_eV": 0.0, "magnetic_order": "ferromagnetic", "net_spin_moment_μB_per_formula_unit": 2.03, "largest_atomic_spin_moment_μB": 1.33}, "structure": {"origin_choice": 2, "cell": {"a": 6.866}, "sites": [["Hf", "8a", 0.125, 0.125, 0.125], ["Co", "16d", 0.5, 0.5, 0.5]], "relaxed_in": "r²SCAN+rVV10", "starting_structure": "a measured one from the Crystallography Open Database", "before_relaxation": {"space_group": "Fd-3m", "origin_choice": 2, "cell": {"a": 6.898}, "sites": [["Hf", "8a", 0.125, 0.125, 0.125], ["Co", "16d", 0.5, 0.5, 0.5]]}}, "measured": ["Measured at an unlisted temperature: a = 6.898 Å (Buschow et al., Journal of the Less-Common Metals 59, 61, 1978; COD 1524140). The relaxed volume is 1.4% smaller."], "notes_on_the_results": {"notes": ["Relaxed HfCo₂: space group Fd-3m, 6 atoms in the primitive cell, 13.49 Å³ per atom, 12.16 g/cm³", "Neighbours: Hf has 12 Co at 2.85 Å and 4 Hf at 2.97 Å. Co has 6 Co at 2.43 Å and 6 Hf at 2.85 Å [icosahedron].", "Formation energy: −0.285 eV per atom, from hcp Hf (space group P6_3/mmc) and ferromagnetic fcc Co (space group Fm-3m, lower in r²SCAN+rVV10 than its usual form).", "Magnetism: ferromagnetic, with a net moment of 2.03 μB per formula unit (μ₀M = 0.584 T). The moments within atomic spheres, whose radii are about 0.4 of each atom's shortest bond and so grow with it, are Hf −0.27, Co 1.33 μB. The opposed moments on Hf are too small to count in the order's name, and over 0.5 μB they would make it ferrimagnetic.", "This is the lowest state found from six collinear starts. On the structure relaxed from parallel spins, rougher runs with fewer k-points give the states these energies in meV per Co, by the share of Co–Co pairs that are opposed: parallel, 0; 1/4 at 2.43 Å and half at 4.20 Å, +75; 1/3 at 2.43 Å and 2/3 at 4.20 Å, +107; 2/3 at 2.43 Å and 2/3 at 4.20 Å (1.0 μB on Co), +126. With each relaxed and with the full k-points, the best other state lies 69 meV per Co higher. The list leaves out further states, from +127 up.", "Band gap (r²SCAN+rVV10): none, so it is a metal. The density of states at the Fermi level, averaged over about 0.1 eV, is 0.42 per eV per atom. Its spin polarisation is 11%, in favour of the majority spin.", "In r²SCAN+rVV10 it is a metal with spin–orbit coupling and without it. The coupling raises the density of states at the Fermi level by 0.02 per eV per atom, to 0.44.", "Spin moments in μB with the coupling (and without it, on the same k-mesh), started from the ground state's own along c: Hf 0.26 (0.27), Co 1.32 (1.32), net 2.02 (2.01) per formula unit. Orbital moments aren't counted.", "In r²SCAN+rVV10 the coupling lowers the formation energy by 0.006 eV per atom, to −0.291."]}, "run_times": {"this_calculation": ["r²SCAN+rVV10 single point, 8 runs: from 6 s (6 atoms, 5×5×5 k-mesh, spin-polarised) to 30 s (12 atoms, 216 k-points, spin-polarised, light settings) on 4 vCPUs (AMD EPYC), summing to 1.9 min.", "r²SCAN+rVV10 single point, 3 runs (spin-polarised): from 12 s (6 atoms, 1,152 k-points) to 21 s (12 atoms, 578 k-points) on 16 vCPUs (AMD EPYC), summing to 47 s.", "r²SCAN+rVV10 relaxation (6 atoms, 8×8×8 k-mesh, spin-polarised, 5 steps): 12 s on 4 vCPUs (AMD EPYC).", "r²SCAN+rVV10 relaxation, 2 runs (spin-polarised, 8 steps): 12 s (6 atoms, 8×8×8 k-mesh) and 47 s (12 atoms, 256 k-points) on 16 vCPUs (AMD EPYC).", "r²SCAN+rVV10 single point with band energies (6 atoms, 10×10×10 k-mesh, bands at 108 k-points, spin-polarised): 6 s on 16 vCPUs (AMD EPYC).", "r²SCAN+rVV10 single point with density of states (6 atoms, 6×6×6 k-mesh, 12×12×12 k-mesh for the density of states, spin-polarised): 11 s on 4 vCPUs (AMD EPYC).", "r²SCAN+rVV10+SOC single point with density of states (6 atoms, 6×6×6 k-mesh, 12×12×12 k-mesh for the density of states): 51 s on 16 vCPUs (AMD EPYC).", "Together these used 52 vCPU-minutes."]}}